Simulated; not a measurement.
{"formula": "Sr2MnTiO6", "space_group": "Fm-3m", "property": "infrared spectrum", "method": {"name": "r²SCAN+U (U = 1.7 eV on Mn and 1.4 eV on Ti), from the harmonic vibrations at Γ and the Born charges, with those charges from Berry phases, and with the electronic permittivity in HSE06", "program": "dft", "known_error": "In our tests of r²SCAN on 200 measured infrared and Raman lines of 41 crystals, half of the frequencies were within 1.6% and nine in ten within 7%, soft ones worst, but no intensity was compared with a measurement; none of those tests was on a magnet."}, "notes": ["In our tests HSE06's electronic permittivity was 5% below the measured one in MnO, and 7 to 25% below PBEsol+U's in four oxides.", "By symmetry, the optical modes are A1g + Eg + 2T2g, seen in Raman spectra alone; 4T1u, seen in infrared spectra alone; and T1g + T2u, seen in neither.", "Only a few kinds of bond are examined in naming a mode's motion, so it may also stretch others.", "The magnetic order has less symmetry than the atoms, and the modes are averaged over its domains, so any splitting that it causes is left out.", "The lines are at their harmonic, transverse frequencies. Stability away from Γ wasn't calculated. Intensities are areas, averaged over directions and for a mole of the formula as it's written. A relative one has the largest as 100, and is null where symmetry forbids the line. Only the main shares of the kinetic energy are given.", "The remaining notes are on the crystal's structure and ground state.", "In our tests on oxides, the gap in r²SCAN with a U missed measured ones by 0.5 eV on average, and was about as often too wide as too narrow.", "r²SCAN+U can choose the wrong magnetic order, or give one to a crystal that really has none."], "caution": "The crystal's structure or ground state is in some doubt; see the notes after the results.", "values": {"infrared_active_lines": 4, "strongest_line_cm-1": 236, "its_intensity_km_per_mol": 12874, "total_intensity_km_per_mol": 19722, "highest_polar_longitudinal_frequency_cm-1": 791, "lines": [{"frequency_cm-1": 69, "symmetry": "T1g", "relative_intensity": null, "raman_active": false, "kinetic_energy": "O 100%"}, {"frequency_cm-1": 150, "symmetry": "T2g", "relative_intensity": null, "raman_active": true, "kinetic_energy": "Sr 100%"}, {"frequency_cm-1": 164, "symmetry": "T1u", "relative_intensity": 21, "raman_active": false, "kinetic_energy": "Sr 51%, O 37%"}, {"frequency_cm-1": 236, "symmetry": "T1u", "relative_intensity": 100, "raman_active": false, "kinetic_energy": "Ti 51%, O 33%", "motion": "stretches Ti–O"}, {"frequency_cm-1": 296, "symmetry": "T2u", "relative_intensity": null, "raman_active": false, "kinetic_energy": "O 100%"}, {"frequency_cm-1": 430, "symmetry": "T1u", "relative_intensity": 0, "raman_active": false, "kinetic_energy": "Mn 61%, Ti 32%"}, {"frequency_cm-1": 441, "symmetry": "T2g", "relative_intensity": null, "raman_active": true, "kinetic_energy": "O 100%"}, {"frequency_cm-1": 536, "symmetry": "T1u", "relative_intensity": 31, "raman_active": false, "kinetic_energy": "O 97%", "motion": "stretches Mn–O and Ti–O"}, {"frequency_cm-1": 542, "symmetry": "Eg", "relative_intensity": null, "raman_active": true, "kinetic_energy": "O 100%", "motion": "stretches Mn–O and Ti–O"}, {"frequency_cm-1": 817, "symmetry": "A1g", "relative_intensity": null, "raman_active": true, "kinetic_energy": "O 100%", "motion": "stretches Mn–O and Ti–O"}]}, "structure": {"cell": {"a": 7.702}, "sites": [["Sr", "8c", 0.25, 0.25, 0.25], ["Mn", "4a", 0, 0, 0], ["Ti", "4b", 0.5, 0.5, 0.5], ["O", "24e", 0.2465, 0, 0]], "relaxed_in": "r²SCAN+U (U = 1.7 eV on Mn and 1.4 eV on Ti)", "starting_structure": "a calculated one from the Materials Project"}, "ground_state": {"method": "r²SCAN+U", "program": "dft", "energy_above_hull_meV_per_atom": 0, "magnetic_order": "antiferromagnetic"}, "notes_on_the_results": {"notes": ["The Born charges, as means over directions and each element's atoms, are 2.53 for Sr, 5.66 for Mn, 7.65 for Ti and −3.06 for O. A line's dipole needn't follow from the mean Born charges, since their principal values run from −5.67 to −1.75 for O. A flat surface's strongest phonon polariton, at which the permittivity is −1, lies at 746 cm⁻¹.", "The remaining notes are on the crystal's structure and ground state.", "In rougher runs, whose k-points may differ, another magnetic order lies only 1.3 meV per Mn above the one that is given, and has a gap in r²SCAN+U that is about 0.5 eV wider."]}, "run_times": {"this_property": ["r²SCAN+U finite-difference Γ-point phonons with their ground state (20 atoms, 64 k-points, spin-polarised): 87 s on 16 vCPUs (Intel Xeon).", "r²SCAN+U single point with Berry-phase polarisation, 5 runs (20 atoms, 144 k-points, spin-polarised): 18 to 70 s each on 4 vCPUs, summing to 3.3 min.", "r²SCAN+U single point with Berry-phase polarisation, 8 runs (20 atoms, 144 k-points, spin-polarised): 10 to 33 s each on 16 vCPUs, summing to 2.8 min.", "HSE06 single point (20 atoms, 36 k-points, spin-polarised): 26 s on 16 vCPUs (AMD EPYC).", "HSE06 DFPT permittivity and Born charges with their ground state (20 atoms, 36 k-points, further k-points of its own for the field's response, spin-polarised): 6.0 min on 32 vCPUs (AMD EPYC).", "Together these used 4.7 vCPU-hours."]}}